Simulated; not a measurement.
{"formula": "CuNiGaF6", "space_group": "P-31c", "property": "orbital make-up of the electronic states", "method": {"name": "r²SCAN+U (U = 2.4 eV on Ni), with Löwdin's projections of the states", "program": "our DFT code", "known_error": "In our tests on eleven compounds of Cr to Ni, VASP's U, which acts on other orbitals than our DFT code's, gave the d states 1 to 9 points more of the valence edge, in one made the lowest empty state another band's, and moved the d states' centre up by up to 0.4 eV and the anion's p down by up to 0.6 in the five where those were compared, while another choice of orbitals often changes a share by 10 to 60% of itself."}, "notes": ["Our DFT code projects the states on free atoms' orbitals, made orthogonal by Löwdin's method, and our own script averages over energy, so counts and shares are approximate.", "A shell's centre is the mean energy of the middle 80% of its filled states, over all its element's atoms, and its marks are the means around their 10% and 90% points. Its count includes its share of the bonds, so a formally empty shell has one too.", "What a shell has below the lowest energy that is counted, as in the 2s bands of N, O and F, is left out, so its count can be short.", "Energies are from the valence-band top, and states are counted down to −12 eV, or −17 for Ga 4s. A shell may have gaps between its marks, so its centre is a mean and needn't be a level. Weight in a distant band can pull a mark far out, and the centre too.", "The U lowers the filled states of the shell that it acts on and raises the empty ones, so these figures depend on its size.", "The shares of the highest filled and the lowest empty state are means over any states that are degenerate with them. Those within 0.3 eV can differ, since a flatter band nearby can outweigh that state.", "The remaining notes are on the crystal's structure and ground state.", "In our tests on five chlorides and bromides, the gap in r²SCAN with a U was up to 1.5 eV too narrow. We have tested no fluoride, whose gap may be several eV too narrow.", "r²SCAN+U can choose the wrong magnetic order, or give one to a crystal that really has none."], "caution": "Some of these results are doubtful; see the notes after them.", "values": {"filled_shells": {"Cu 3d": {"electrons_per_atom": 9.9, "centre_eV": -0.36, "lower_mark_eV": -0.6, "upper_mark_eV": 0.0}, "Ni 3d": {"electrons_per_atom": 8.2, "centre_eV": -5.57, "lower_mark_eV": -8.7, "upper_mark_eV": -4.4}, "Ga 4s": {"electrons_per_atom": 0.4, "centre_eV": -10.34, "lower_mark_eV": -10.4, "upper_mark_eV": -7.8}, "Ga 4p": {"electrons_per_atom": 0.5, "centre_eV": -8.53, "lower_mark_eV": -9.2, "upper_mark_eV": -6.6}, "F 2p": {"electrons_per_atom": 5.6, "centre_eV": -7.2, "lower_mark_eV": -9.1, "upper_mark_eV": -5.6}}, "shares_within_0.3_eV_of_the_valence_band_top_percent": {"Cu 3d": 93, "F 2p": 4, "Ni 3d": 1, "the rest": 1}, "shares_within_0.3_eV_of_the_conduction_band_bottom_percent": {"Ga 4s": 20, "F 2p": 5, "Ga 4p": 2, "the rest": 73}, "shares_of_the_highest_filled_state_percent": {"Cu 3d": 93, "F 2p": 6, "the rest": 1}, "shares_of_the_lowest_empty_state_percent": {"Ga 4s": 20, "F 2p": 3, "the rest": 77}}, "structure": {"cell": {"a": 5.154, "c": 9.231}, "sites": [["Cu", "2b", 0, 0, 0], ["Ni", "2c", "1/3", "2/3", 0.25], ["Ga", "2d", "2/3", "1/3", 0.25], ["F", "12i", 0.0162, 0.366, 0.6372]], "relaxed_in": "r²SCAN+U (U = 2.4 eV on Ni)", "starting_structure": "a calculated one from the Alexandria database"}, "ground_state": {"method": "r²SCAN+U", "program": "our DFT code", "energy_above_hull_meV_per_atom": 117, "magnetic_order": "antiferromagnetic", "kind_of_order_is_decided_in_this_method": false}, "notes_on_the_results": {"notes": ["The rest of the states lies in shells that aren't named, such as most elements' outer s, or in no orbital, as between the atoms. At the conduction-band bottom it is so large that the named shells are a poor description. Most metals' empty p shells aren't projected on, so their neighbours' counts and shares take in part of that weight.", "The remaining notes are on the crystal's structure and ground state.", "The magnetic order is undecided, since the lowest states are too close to rank with confidence.", "The gap depends on the order: in r²SCAN+U and on the same k-points, another state, with a net moment of 2.0 μB per formula unit, has a gap that is 0.06 eV narrower.", "The electrons with a U may settle in several states, and this is the lowest that a search found in this cell."]}, "run_times": {"this_property": ["Our DFT code, r²SCAN+U single point with density of states (18 atoms, 196 k-points, 1,014-point k-mesh for the density of states, spin-polarised): 72 s on 16 vCPUs (AMD EPYC)."]}}